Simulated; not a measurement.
{"formula": "CaClF", "space_group": "P4/nmm", "property": "refractive index and optical absorption", "method": {"name": "r²SCAN by independent particles, moved to HSE06's gap, without excitons, local fields, phonons or spin–orbit coupling", "program": "dft", "known_error": "In our tests on 54 crystals with direct gaps over 1.2 eV, it missed the refractive index measured below the gap by 3% on average, while Abbe numbers were about a quarter too high, and absorption near the edge was often only half the measured."}, "notes": ["The onsets rest on HSE06's gap, which is too narrow in such halides, and leave out excitons, which lower a real edge and so take back part of that error. In our tests on five, that gap lay from 1.5 eV under the measured edge of absorption to 0.3 above it.", "The remaining notes are on the crystal's structure and ground state.", "The gap of a halide in r²SCAN is typically 25 to 35% too narrow, by our tests."], "structure": {"origin_choice": 2, "cell": {"a": 3.867, "c": 6.871}, "sites": [["Ca", "2c", 0.25, 0.25, 0.1932], ["Cl", "2c", 0.25, 0.25, 0.6465], ["F", "2a", 0.75, 0.25, 0]], "relaxed_in": "r²SCAN", "starting_structure": "a measured one from the Crystallography Open Database"}, "values": {"refractive_index_at_long_wavelengths": 1.7, "electronic_permittivity": 2.88, "refractive_index_at_589_nm": 1.72, "refractive_index_at_589_nm_by_polarisation": {"across c": 1.73, "along c": 1.7}, "birefringence_at_long_wavelengths": 0.025, "birefringence_at_589_nm": 0.027, "abbe_number": 57, "onset_of_direct_absorption_at_1_per_μm_eV": 7.69, "onset_above_band_gap_eV": 0.4, "onset_of_direct_absorption_at_10_per_μm_eV": 8.4, "direct_absorption_at_589_nm_per_μm": 0, "efficiency_of_an_ideal_solar_cell_0.5_μm_thick_by_direct_absorption_percent": 0.0}, "measured": ["The measured refractive index is 1.635, for light polarised along c, on a natural crystal (quoted by Mindat).", "The measured refractive index is 1.668, for light polarised in the basal plane, on a natural crystal (quoted by Mindat).", "An index that is measured with visible or near-infrared light lies above its long-wavelength limit, and the more so the nearer the light is to the gap.", "Measured: refractive index 1.668 (rorisite, at 589 nm, in the basal plane).", "Measured: refractive index 1.635 (rorisite, at 589 nm, along c)."], "ground_state": {"method": "r²SCAN", "program": "dft", "energy_above_hull_meV_per_atom": 0, "magnetic_order": "none"}, "notes_on_the_results": {"notes": ["Every transition is moved up by 1.00 eV, which makes the least direct gap 7.29 eV, as in HSE06. That is also its band gap.", "The transition across r²SCAN's least direct gap, at Γ, is forbidden or nearly so: its Kane energy 2|p|²/m is under 0.01 eV. The first transition at that point whose mean Kane energy is 1 eV or more lies 1.04 eV higher.", "Direct absorption that is under 1 per μm, but can still matter in a thick piece, begins at the least direct gap of 7.29 eV.", "Some polarisation reaches 1 per μm at 7.63 eV, and at 8.15 eV all of them do, a spread of 0.52 eV. By axis, it is first reached at 7.63 eV across c and 8.15 eV along c.", "Up to 14 eV, the mean ε₂, smoothed, has peaks of 7.9 at 9.1 eV, 3.1 at 10.9 eV, 3.1 at 12.0 eV and 3.0 at 13.3 eV."]}, "run_times": {"this_property": ["HSE06 single point with band energies (6 atoms, 75 k-points, bands at 4 k-points): 8 s on 16 vCPUs (AMD EPYC).", "r²SCAN single point with independent-particle optics, 2 runs (6 atoms, 150 k-points): 5 s (1 k-point for the optics, 25 empty bands) and 43 s (33 empty bands) on 4 vCPUs (AMD EPYC).", "Together these used 5.3 vCPU-minutes."]}}